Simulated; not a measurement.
{"formula": "Mg3IrAg2", "space_group": "Cmmm", "property": "electric field gradients and quadrupole couplings", "method": {"name": "r²SCAN", "program": "dft", "known_error": "These runs use's own PAW data, which differ from the ground state's."}, "notes": ["The gradients are for atoms at rest. Vzz is the tensor's principal value of largest size. A coupling is the size of eQVzz/h, for the isotope's tabulated quadrupole moment Q (Stone, IAEA, INDC(NDS)-0833, 2021). A site's number counts its element's sites in the structure's order.", "Spin–orbit coupling is left out, which can move the gradients at and beside Ir. In our tests it moved some heavy elements' by next to nothing, and Bi's in Bi₂Se₃ by over half."], "caution": "Some of these results are doubtful; see the notes after them.", "values": {"sites": {"Mg1": {"Vzz_1e21_V_per_m2": 0.95, "asymmetry": 0.73, "isotope": "25Mg", "quadrupole_coupling_size_MHz": 4.56, "highest_NQR_line_MHz": 1.26}, "Mg2": {"Vzz_1e21_V_per_m2": 0.57, "asymmetry": 0.87, "isotope": "25Mg", "quadrupole_coupling_size_MHz": 2.74, "highest_NQR_line_MHz": 0.74}, "Ir": {"Vzz_1e21_V_per_m2": 4.59, "asymmetry": 0.2, "Vzz_axis": "along c", "isotope": "191Ir", "quadrupole_coupling_size_MHz": 90.6, "highest_NQR_line_MHz": 45.6}, "Ag1": {"Vzz_1e21_V_per_m2": 8.95, "asymmetry": 0.05}, "Ag2": {"Vzz_1e21_V_per_m2": 3.54, "asymmetry": 0.01}, "Ag3": {"Vzz_1e21_V_per_m2": -2.83, "asymmetry": 0.03}}}, "structure": {"cell": {"a": 4.469, "b": 13.427, "c": 6.713}, "sites": [["Mg", "4k", 0, 0, 0.2356], ["Mg", "8n", 0, 0.3276, 0.2292], ["Ir", "4i", 0, 0.1634, 0], ["Ag", "2b", 0.5, 0, 0], ["Ag", "2c", 0.5, 0, 0.5], ["Ag", "4j", 0, 0.1638, 0.5]], "relaxed_in": "r²SCAN", "starting_structure": "a calculated one from the Alexandria database"}, "ground_state": {"method": "r²SCAN", "program": "dft", "energy_above_hull_meV_per_atom": 14, "magnetic_order": "none"}, "notes_on_the_results": {"notes": ["At Ir, a coarser mesh of k-points changes the gradient by 12%.", "By Löwdin's projections in the DFT code, Ir's d orbitals hold 8.73 electrons, and dxy + dx²−y² − (dxz + dyz)/2 − dz² is −0.05, with z along the axis of Vzz. These counts move charge from anions to cations, so they compare only between sites with like neighbours, and to about 0.03 electron. A positive imbalance makes Vzz more positive, but uneven p orbitals, which aren't counted, often outweigh it.", "The gradient at Ir is less sure than the known error says.", "At Mg1, Mg2, Ag1, Ag2 and Ag3, a coarser mesh of k-points may change the gradient by up to a quarter, or by 0.04 × 10²¹ V/m² where it is small.", "Where the asymmetry is near 1, Vzz's sign and axis say little."]}, "run_times": {"this_property": ["r²SCAN single point with electric field gradients (12 atoms, 900 k-points): 3.4 min on 4 vCPUs (Intel Xeon).", "r²SCAN single point with electric field gradients on a coarser k-mesh as a check (12 atoms, 432 k-points): 32 s on 4 vCPUs (Intel Xeon).", "r²SCAN single point (12 atoms, 432 k-points): 37 s on 4 vCPUs (AMD EPYC).", "Together these used 18 vCPU-minutes."]}}